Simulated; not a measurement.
{"material": "CaBi₂ on Si(001)", "family": "metallic compounds on silicon and germanium", "design": {"semiconductor": "Si", "face": "(001)", "contact": "CaBi2"}, "name": "CaBi₂ on Si(001)", "semiconductor": "Si", "semiconductor_face": "(001)", "contact": "CaBi2", "contact_structure": "relaxed from COD 7226121", "contact_space_group": "Cmcm", "spin": "none, so any magnetic order is left out", "terminating_element": null, "segregated_element": null, "method": "Periodic cells of alternating semiconductor and contact, each with two interfaces and its own orientation of the contact, which takes the strain. The learned potential PET-MAD chose each cell's endings and arrangement. Our DFT code then relaxed all but the semiconductor's middle in r²SCAN (PAW, 480 eV). A barrier joins r²SCAN's Fermi level to the bulk's HSE06 band edges through the electrostatic potential in that middle, with spin–orbit coupling in the valence edge. It and the interface energy are means of the cell's two interfaces. The interface energy is against the bulk semiconductor and the strained contact, whose strain energy is the learned potential's, at the chemical potentials given, and against the pure element for any added atoms. A relaxation has settled once its forces are under 0.12 eV/Å and the next step promises under 0.03 eV, or once they are under 0.35 eV/Å and two steps have gained under 0.03 eV.", "check_against_measurements": {"summary": "This method failed its comparison with measurements on such contacts. Against published barriers of 12 compound contacts on Si and Ge, half of them sputtered nitrides and most with one reading, it was 0.30 eV off (root mean square). The difference between two contacts was 0.36 eV off, which is worse than the 0.26 eV of predicting none, and had the right sign in only 7 of 18 pairs that differ by 0.2 eV or more. Three of the nitrides, including the worst miss, had an amorphous layer at the interface, which the calculation lacks, but it fails without them too. SiGe and interface energies are unchecked. So these values are this method's, and aren't known to be a real contact's.", "properties": {}}, "notes": ["with one cell, the barrier is that of the arrangement found, and another search could give a different one", "every interface is clean and at 0 K; the search lets the outer 3 to 4 Å of each crystal mix, which for a reactive metal can take up most or all of the contact, as that may be only 11 Å thick", "the search is short and can miss the lowest arrangement, and the barriers have no image lowering or band bending", "the k-mesh is shifted to leave out the zone's centre, so states at a band's very edge aren't sampled; a negative barrier means that the Fermi level lies in the band, and its size is rough", "VASP supplied the band edges' small steps from the k-mesh to the true extrema, and the spin–orbit shift"], "electron_barrier_eV": 0.49, "hole_barrier_eV": 0.63, "hse06_band_gap_eV": 1.12, "interface_energy_J_per_m2": 0.41, "values_are": "means over the cells", "cells_without_a_result": 0, "barrier_standard_error_eV": 0.14, "barrier_standard_error_is": "from the 0.14 eV by which such a contact's cells usually scatter", "chemical_potentials_against_the_elements_eV": {"Si": 0.0, "Ca": -0.93, "Bi": -0.46}, "cells": [{"contact_face": "(110)", "contact_strains_percent": [-4.3, -5.0], "area_angstrom2": 74.0, "formula": "Bi24Ca18Si80", "electron_barrier_eV": 0.49, "hole_barrier_eV": 0.63, "interface_energy_J_per_m2": 0.41, "k_mesh": [4, 4, 1], "largest_force_eV_per_angstrom": 0.069, "relaxation_settled": true, "thickest_mixed_layer_angstrom": 0.0, "contact_atoms": 42, "contact_atoms_over_3.6_angstrom_from_the_semiconductors": 29, "structure_from_the_learned_potential": {"lattice_angstrom": [[3.846, 7.693, 0.0], [-7.693, 3.846, 0.0], [-1.363, -0.979, 39.371]], "species": ["Bi", "Bi", "Bi", "Ca", "Ca", "Bi", "Ca", "Ca", "Ca", "Si", "Si", "Si", "Si", "Si", "Si", "Si", "Si", "Si", "Si", "Si", "Si", "Si", "Si", "Si", "Si", "Si", "Si", "Si", "Si", "Si", "Si", "Si", "Si", "Si", "Si", "Si", "Si", "Si", "Si", "Si", "Si", "Si", "Si", "Si", "Si", "Si", "Si", "Si", "Si", "Si", "Si", "Si", "Si", "Si", "Si", "Si", "Si", "Si", "Si", "Si", "Si", "Si", "Si", "Si", "Si", "Si", "Si", "Si", "Si", "Si", "Si", "Si", "Si", "Si", "Si", "Si", "Si", "Si", "Si", "Si", "Si", "Si", "Si", "Si", "Si", "Si", "Si", "Si", "Si", "Ca", "Ca", "Ca", "Ca", "Bi", "Ca", "Bi", "Bi", "Bi", "Bi", "Bi", "Bi", "Bi", "Ca", "Ca", "Ca", "Ca", "Bi", "Bi", "Bi", "Bi", "Bi", "Bi", "Bi", "Bi", "Ca", "Ca", "Ca", "Ca", "Bi", "Bi", "Bi", "Bi"], "cartesian_positions_angstrom": [[-4.242, 7.847, -14.507], [-0.34, 5.966, -14.433], [-3.717, 4.736, -12.952], [1.083, 8.925, -13.138], [-2.777, 10.913, -13.056], [0.168, 2.292, -12.666], [-2.051, 7.437, -12.017], [1.982, 4.665, -11.723], [-1.66, 3.884, -10.808], [-3.95, 6.081, -10.374], [-0.025, 8.934, -10.248], [-3.807, 10.236, -10.23], [0.036, 1.171, -10.166], [0.016, 6.422, -10.094], [-5.752, 5.687, -8.918], [-1.905, 9.622, -8.898], [-1.947, 1.711, -8.864], [-2.025, 5.925, -8.846], [1.965, 5.89, -8.824], [-1.914, 3.828, -7.597], [-5.799, 7.68, -7.59], [-5.667, 3.828, -7.486], [-2.016, 7.771, -7.429], [1.943, 7.669, -7.322], [-0.05, 7.697, -6.096], [-3.784, 3.841, -6.13], [-3.928, 7.698, -6.118], [-7.609, 3.844, -6.1], [-0.006, 3.847, -6.181], [0.0, 9.616, -4.76], [-3.846, 5.77, -4.76], [-3.846, 9.616, -4.76], [0.0, 1.923, -4.76], [0.0, 5.77, -4.76], [1.923, 5.77, -3.4], [-1.923, 1.923, -3.4], [-1.923, 5.77, -3.4], [-1.923, 9.616, -3.4], [-5.77, 5.77, -3.4], [1.923, 7.693, -2.04], [-1.923, 3.846, -2.04], [-1.923, 7.693, -2.04], [-5.77, 3.846, -2.04], [-5.77, 7.693, -2.04], [-3.846, 7.693, -0.68], [-7.693, 3.846, -0.68], [0.0, 3.846, -0.68], [0.0, 7.693, -0.68], [-3.846, 3.846, -0.68], [-3.846, 9.616, 0.68], [0.0, 1.923, 0.68], [0.0, 5.77, 0.68], [0.0, 9.616, 0.68], [-3.846, 5.77, 0.68], [-1.923, 5.77, 2.04], [-1.923, 9.616, 2.04], [-5.77, 5.77, 2.04], [1.923, 5.77, 2.04], [-1.923, 1.923, 2.04], [-1.923, 7.693, 3.4], [-5.77, 3.846, 3.4], [-5.77, 7.693, 3.4], [1.923, 7.693, 3.4], [-1.923, 3.846, 3.4], [0.0, 3.846, 4.76], [0.0, 7.693, 4.76], [-3.846, 3.846, 4.76], [-3.846, 7.693, 4.76], [-3.846, 11.539, 4.76], [0.01, 5.771, 6.173], [-0.071, 9.619, 6.097], [-3.771, 5.765, 6.127], [-3.919, 9.62, 6.132], [0.048, 1.918, 6.094], [-1.936, 1.941, 7.333], [-5.693, 5.724, 7.438], [-2.019, 9.622, 7.459], [-1.882, 5.778, 7.578], [1.9, 5.771, 7.606], [-1.939, 3.736, 8.826], [1.955, 7.874, 8.859], [-5.676, 7.552, 8.884], [-5.765, 3.838, 8.857], [-1.965, 7.766, 8.895], [-0.024, 8.455, 10.119], [-0.028, 3.214, 10.164], [-3.851, 3.265, 10.207], [0.037, 0.658, 10.234], [-3.778, 7.578, 10.389], [1.746, 5.787, 10.987], [-2.27, 9.917, 11.847], [-2.068, 5.034, 11.837], [-5.627, 6.17, 12.113], [-0.306, 7.511, 12.682], [-1.323, 1.152, 13.014], [-4.576, 9.239, 13.933], [0.066, 3.89, 14.512], [-3.627, 5.884, 14.619], [-2.859, 2.942, 15.24], [-6.504, 4.826, 15.124], [-2.004, 9.102, 15.946], [1.676, 7.226, 16.018], [-1.288, 5.827, 16.827], [-5.212, 7.742, 16.769], [-4.652, 3.974, 17.843], [-0.812, 2.042, 17.791], [-0.073, 8.446, 18.577], [-3.883, 10.303, 18.278], [-3.202, 6.898, 19.301], [0.648, 4.964, 19.302], [-2.221, 4.036, 20.066], [-6.098, 5.931, 20.07], [-1.617, 10.171, 21.02], [2.295, 8.217, 20.993], [-0.788, 6.895, 21.559], [-4.651, 8.829, 21.523], [-4.11, 5.007, 22.64], [-0.31, 3.121, 22.613], [-3.405, 1.784, 23.306], [-7.208, 3.714, 23.374], [-2.728, 7.891, 24.124], [1.138, 5.919, 24.077]]}, "structure_relaxed_in_r2scan": {"lattice_angstrom": [[3.846, 7.693, 0.0], [-7.693, 3.846, 0.0], [-1.37, -1.046, 39.434]], "species": ["Bi", "Bi", "Bi", "Ca", "Ca", "Bi", "Ca", "Ca", "Ca", "Si", "Si", "Si", "Si", "Si", "Si", "Si", "Si", "Si", "Si", "Si", "Si", "Si", "Si", "Si", "Si", "Si", "Si", "Si", "Si", "Si", "Si", "Si", "Si", "Si", "Si", "Si", "Si", "Si", "Si", "Si", "Si", "Si", "Si", "Si", "Si", "Si", "Si", "Si", "Si", "Si", "Si", "Si", "Si", "Si", "Si", "Si", "Si", "Si", "Si", "Si", "Si", "Si", "Si", "Si", "Si", "Si", "Si", "Si", "Si", "Si", "Si", "Si", "Si", "Si", "Si", "Si", "Si", "Si", "Si", "Si", "Si", "Si", "Si", "Si", "Si", "Si", "Si", "Si", "Si", "Ca", "Ca", "Ca", "Ca", "Bi", "Ca", "Bi", "Bi", "Bi", "Bi", "Bi", "Bi", "Bi", "Ca", "Ca", "Ca", "Ca", "Bi", "Bi", "Bi", "Bi", "Bi", "Bi", "Bi", "Bi", "Ca", "Ca", "Ca", "Ca", "Bi", "Bi", "Bi", "Bi"], "cartesian_positions_angstrom": [[-4.245, 7.804, -14.477], [-0.369, 5.985, -14.437], [-3.744, 4.746, -12.867], [1.058, 8.96, -13.186], [-2.778, 10.944, -13.061], [0.139, 2.305, -12.659], [-2.039, 7.455, -12.021], [1.98, 4.682, -11.718], [-1.698, 3.845, -10.786], [-3.948, 6.096, -10.348], [-0.009, 8.925, -10.232], [-3.793, 10.237, -10.205], [0.04, 1.184, -10.149], [0.01, 6.409, -10.08], [-5.747, 5.687, -8.901], [-1.893, 9.615, -8.893], [-1.943, 1.707, -8.836], [-2.018, 5.921, -8.845], [1.963, 5.888, -8.812], [-1.916, 3.829, -7.586], [-5.795, 7.68, -7.584], [-5.67, 3.82, -7.484], [-2.014, 7.766, -7.433], [1.948, 7.66, -7.316], [-0.05, 7.696, -6.098], [-3.786, 3.84, -6.126], [-3.924, 7.698, -6.116], [-7.606, 3.842, -6.097], [-0.004, 3.846, -6.177], [0.0, 9.616, -4.76], [-3.846, 5.77, -4.76], [-3.846, 9.616, -4.76], [0.0, 1.923, -4.76], [0.0, 5.77, -4.76], [1.923, 5.77, -3.4], [-1.923, 1.923, -3.4], [-1.923, 5.77, -3.4], [-1.923, 9.616, -3.4], [-5.77, 5.77, -3.4], [1.923, 7.693, -2.04], [-1.923, 3.846, -2.04], [-1.923, 7.693, -2.04], [-5.77, 3.846, -2.04], [-5.77, 7.693, -2.04], [-3.846, 7.693, -0.68], [-7.693, 3.846, -0.68], [0.0, 3.846, -0.68], [0.0, 7.693, -0.68], [-3.846, 3.846, -0.68], [-3.846, 9.616, 0.68], [0.0, 1.923, 0.68], [0.0, 5.77, 0.68], [0.0, 9.616, 0.68], [-3.846, 5.77, 0.68], [-1.923, 5.77, 2.04], [-1.923, 9.616, 2.04], [-5.77, 5.77, 2.04], [1.923, 5.77, 2.04], [-1.923, 1.923, 2.04], [-1.923, 7.693, 3.4], [-5.77, 3.846, 3.4], [-5.77, 7.693, 3.4], [1.923, 7.693, 3.4], [-1.923, 3.846, 3.4], [0.0, 3.846, 4.76], [0.0, 7.693, 4.76], [-3.846, 3.846, 4.76], [-3.846, 7.693, 4.76], [-3.846, 11.539, 4.76], [0.009, 5.771, 6.168], [-0.073, 9.62, 6.095], [-3.775, 5.766, 6.122], [-3.918, 9.621, 6.128], [0.049, 1.919, 6.092], [-1.936, 1.953, 7.328], [-5.695, 5.734, 7.436], [-2.019, 9.629, 7.458], [-1.886, 5.781, 7.569], [1.9, 5.77, 7.601], [-1.931, 3.741, 8.814], [1.95, 7.883, 8.836], [-5.67, 7.558, 8.882], [-5.771, 3.848, 8.843], [-1.972, 7.766, 8.881], [-0.032, 8.454, 10.098], [-0.014, 3.218, 10.141], [-3.859, 3.271, 10.173], [0.032, 0.666, 10.206], [-3.776, 7.6, 10.366], [1.778, 5.822, 10.994], [-2.261, 9.935, 11.857], [-2.055, 5.004, 11.842], [-5.625, 6.169, 12.093], [-0.297, 7.515, 12.645], [-1.296, 1.136, 13.056], [-4.536, 9.295, 13.953], [0.084, 3.92, 14.509], [-3.586, 5.958, 14.579], [-2.838, 3.019, 15.197], [-6.442, 4.866, 15.103], [-2.013, 9.117, 16.035], [1.68, 7.234, 16.071], [-1.303, 5.811, 16.847], [-5.204, 7.755, 16.762], [-4.651, 3.97, 17.865], [-0.817, 2.062, 17.772], [-0.056, 8.46, 18.619], [-3.89, 10.313, 18.233], [-3.209, 6.891, 19.3], [0.642, 4.957, 19.293], [-2.219, 4.034, 20.089], [-6.098, 5.94, 20.091], [-1.611, 10.147, 21.117], [2.263, 8.204, 21.084], [-0.799, 6.866, 21.569], [-4.659, 8.818, 21.518], [-4.119, 5.004, 22.641], [-0.31, 3.112, 22.628], [-3.412, 1.723, 23.299], [-7.225, 3.689, 23.417], [-2.785, 7.824, 24.157], [1.108, 5.821, 24.117]]}}], "notes_on_the_results": {"notes": ["the chemical potentials given are in the middle of the range that the two crystals allow; the search could add or remove atoms at those, as if from a reservoir, and the interface energy includes what that gained; had the two crystals been their only source, with pure elements left over, the same cells would give about 1.0 J/m², or less if those elements reacted in turn"]}, "run_times": ["structure search with the learned potential PET-MAD (122 atoms): 437 s on 16 vCPUs (AMD EPYC).", "r²SCAN relaxation in our DFT code (122 atoms): 246 s on 16 vCPUs (Intel Xeon).", "r²SCAN single point in our DFT code (122 atoms): 417 s on 16 vCPUs (AMD EPYC)."]}